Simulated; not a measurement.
{"formula": "Cs3La2NpS6", "space_group": "C2/m", "property": "band gap", "method": {"name": "HSE06, without phonons or spin–orbit coupling", "program": "dft", "known_error": "We have no test on such magnets, and in our tests on four magnetic dioxides of actinides HSE06 missed the measured gap by 0.3 eV on average."}, "notes": ["Whether the gap is direct is judged in the zone of the magnetic cell, which is twice as large as the crystal's primitive cell and folds its bands.", "Spin–orbit coupling, which is left out, splits a partly filled f shell, and may change this gap markedly.", "The remaining notes are on the crystal's structure and ground state.", "A partly filled 5f shell has several states in r²SCAN, and a calculation can end in one that is up to 0.1 eV per atom above the lowest, with another gap and another ranking of the magnetic orders.", "The ground state's moments on neptunium are the spins alone, without the orbital moments that spin–orbit coupling brings. The real moments on neptunium, and their order, may be quite different, or they may vanish.", "r²SCAN puts the filled 5f levels of neptunium too high and the empty ones too low, so the real gap may be much wider than r²SCAN's.", "r²SCAN+rVV10 can choose the wrong magnetic order, or give one to a crystal that really has none."], "caution": "The crystal's structure or ground state is in some doubt; see the notes after the results.", "structure": {"cell": {"a": 7.393, "b": 12.809, "c": 8.403, "beta": 107.02}, "sites": [["Cs", "2a", 0, 0, 0], ["Cs", "4g", 0, 0.3321, 0], ["La", "4h", 0, 0.1661, 0.5], ["Np", "2d", 0, 0.5, 0.5], ["S", "4i", 0.236, 0, 0.689], ["S", "8j", 0.2265, 0.3366, 0.688]], "relaxed_in": "r²SCAN+rVV10", "starting_structure": "a calculated one from the Alexandria database"}, "values": {"band_gap_eV": 1.95, "gap_type": "indirect, but nearly direct", "least_direct_gap_eV": 1.98, "band_gap_with_spin_orbit_eV": null}, "ground_state": {"method": "r²SCAN+rVV10", "program": "dft", "energy_above_hull_meV_per_atom": 2, "band_gap_eV": 1.11, "band_gap_with_spin_orbit_eV": 0.88, "magnetic_order": "antiferromagnetic", "kind_of_order_is_decided_in_this_method": false}, "notes_on_the_results": {"notes": ["HSE06 with spin–orbit coupling isn't set up here for magnets. The change that the coupling makes in r²SCAN+rVV10 would leave a gap of 1.72 eV, but what it does to this partly filled shell there needn't hold in HSE06.", "The remaining notes are on the crystal's structure and ground state.", "The magnetic order is undecided, since the orders that were compared may have ended in different structures or states."]}, "run_times": {"this_property": ["HSE06 single point with band energies, 2 runs (24 atoms, 12 k-points, bands at 7 k-points, spin-polarised): 2.0 to 3.3 h each on 32 vCPUs (Intel Xeon).", "PBEsol+U single point, 2 runs (24 atoms, 4 k-points, spin-polarised): 52 s to 2.1 min each on 4 vCPUs (Intel Xeon).", "PBEsol+U single point (24 atoms, 4 k-points, spin-polarised): 2.4 min on 16 vCPUs (Intel Xeon).", "PBEsol+U search for the lowest filling of the orbitals (24 atoms, 4 k-points, spin-polarised, light settings): 4.0 min on 4 vCPUs (Intel Xeon).", "Together these used 171 vCPU-hours."]}}